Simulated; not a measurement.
{"formula": "Mg14GaSn", "space_group": "P4/mmm", "property": "Mössbauer parameters", "of": {"nucleus": "119Sn"}, "method": {"name": "r²SCAN", "program": "dft", "known_error": "In our tests its isomer shifts missed 27 measured ones by 0.12 mm/s on average, and its splittings were typically a quarter off, and too large for tin(II)."}, "notes": ["The parameters are for atoms at rest. Velocities are for the γ ray of 23.87 keV. The splitting has the sign of eQVzz, for the excited level's tabulated quadrupole moment Q of −132 mb (Stone, IAEA, INDC(NDS)-0833, 2021).", "The isomer shift is against CaSnO₃ or SnO₂, from the density at the nucleus by a straight line that is fitted to the measured shifts of 27 sites. How well it ranks similar crystals hasn't been tested.", "Spin–orbit coupling is left out, which can move the gradients at and beside Sn. In our tests it moved some heavy elements' by next to nothing, and Bi's in Bi₂Se₃ by over half."], "values": {"sites": {"Sn": {"isomer_shift_mm_per_s": 2.1, "quadrupole_splitting_mm_per_s": -0.38, "Vzz_1e21_V_per_m2": 4.61, "asymmetry": 0, "Vzz_axis": "along c"}}}, "structure": {"cell": {"a": 6.262, "c": 8.963}, "sites": [["Mg", "1a", 0, 0, 0], ["Mg", "1c", 0.5, 0.5, 0], ["Mg", "2e", 0, 0.5, 0.5], ["Mg", "2f", 0, 0.5, 0], ["Mg", "8r", 0.2466, 0.2466, 0.2572], ["Ga", "1b", 0, 0, 0.5], ["Sn", "1d", 0.5, 0.5, 0.5]], "relaxed_in": "r²SCAN", "starting_structure": "a calculated one from the Alexandria database"}, "ground_state": {"method": "r²SCAN", "program": "dft", "energy_above_hull_meV_per_atom": 44, "magnetic_order": "none"}, "notes_on_the_results": {"notes": ["At Sn, a coarser mesh of k-points changes the quadrupole splitting by 0.05 mm/s.", "By Löwdin's projections, Sn's valence shell holds 1.83 s and 4.25 p electrons, of which the p orbital along the axis of Vzz holds 1.40 electrons, and the two across it 1.42 each on average. These counts move charge from anions to cations, so they compare only between sites with like neighbours, and to about 0.03 electron. In our tests an imbalance of under 0.2 electron followed the gradient poorly. In a few test crystals an s electron was worth about +3.6 mm/s of shift, and a p electron −0.4."]}, "run_times": {"this_property": ["r²SCAN single point with electric field gradients (16 atoms, 500 k-points): 12 s on 16 vCPUs (AMD EPYC).", "r²SCAN single point with electric field gradients (16 atoms, 256 k-points): 21 s on 4 vCPUs (AMD EPYC).", "r²SCAN single point (16 atoms, 640 k-points): 19 s on 16 vCPUs (AMD EPYC).", "Together these used 9.7 vCPU-minutes."]}}